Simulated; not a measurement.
{"formula": "CsLiPuBr6", "space_group": "P-31c", "property": "effective masses", "method": {"name": "r²SCAN+rVV10 without spin–orbit coupling or phonons, as the bare bands' conductivity masses, averaged over each edge's carriers at 300 K", "program": "The DFT code and BoltzTraP2 26.3.1"}, "notes": ["A carrier's mass is the harmonic mean over directions.", "The distance to the next band is the least at one k-point, among the states within 0.1 eV of the edge.", "The masses are averaged over magnetic domains.", "A density-of-states mass is that of one band with both spins which would hold as many carriers.", "The moments are held in their order, which a real crystal may have lost at 300 K. Another order, even of nearly the same energy, can halve or double a heavy mass.", "Values are capped at 50 mₑ. A heavier mass is only rough, and the interpolation's noise can make it far too light.", "In reality an actinide's 5f bands are much changed by spin–orbit coupling and by correlation, which are left out, so the figures for any edge that is made of them are only a rough guide.", "The remaining notes are on the crystal's structure and ground state.", "A partly filled 5f shell has several states in r²SCAN, and a calculation can end in one that is up to 0.1 eV per atom above the lowest, with another gap and another ranking of the magnetic orders.", "r²SCAN puts the filled 5f levels of plutonium too high and the empty ones too low, so the real gap may be much wider than r²SCAN's, as it was by 1.5 to 2 eV in our tests of three dioxides.", "r²SCAN+rVV10 can choose the wrong magnetic order, or give one to a crystal that really has none."], "caution": "Some of these results are doubtful; see the notes after them.", "values": {"electron_mass_mₑ": 24, "electron_masses_by_direction_mₑ": {"in the ab plane": 17, "along c": "over 50"}, "electron_density_of_states_mass_mₑ": 11, "effective_density_of_conduction_states_at_300_K_per_cm3": 9.4e+20, "conduction_bottom_at": "M", "distance_to_the_next_conduction_band_of_its_spin_eV": 0.0, "distance_to_the_conduction_bottom_of_the_other_spin_eV": 1.15, "hole_mass_mₑ": 3.9, "hole_masses_by_direction_mₑ": {"in the ab plane": 2.6, "along c": "over 50"}, "hole_density_of_states_mass_mₑ": 3.3, "effective_density_of_valence_states_at_300_K_per_cm3": 1.5e+20, "valence_top_at": "Γ", "distance_to_the_next_valence_band_of_its_spin_eV": 0.0, "distance_to_the_valence_top_of_the_other_spin_eV": 0.43}, "structure": {"cell": {"a": 7.031, "c": 16.252}, "sites": [["Cs", "2b", 0, 0, 0], ["Li", "2c", "1/3", "2/3", 0.25], ["Pu", "2d", "2/3", "1/3", 0.25], ["Br", "12i", -0.0033, 0.3603, 0.6534]], "relaxed_in": "r²SCAN+rVV10", "starting_structure": "a calculated one from the Alexandria database"}, "ground_state": {"method": "r²SCAN+rVV10", "program": "dft", "energy_above_hull_meV_per_atom": 56, "magnetic_order": "ferromagnetic", "kind_of_order_is_decided_in_this_method": false}, "notes_on_the_results": {"notes": ["Electrons, whose edge lies at M: 16.6 mₑ in the ab plane and 260 along c, with a harmonic mean of 24.1. Their density-of-states mass, that of one band with both spins which would hold as many carriers as all their valleys do, is 11.2 mₑ. At the edge's own wavevector, the next band of its spin lies 0.01 eV higher. Among the states within 0.1 eV of the edge, that vertical distance falls to zero. The other spin's edge lies about 1.15 eV higher.", "Holes, whose edge lies at Γ: 2.60 mₑ in the ab plane and 180 along c, with a harmonic mean of 3.87. Their density-of-states mass, that of one band with both spins which would hold as many carriers as all their valleys do, is 3.26 mₑ. At the edge's own wavevector, the next band of its spin lies 0.01 eV lower. Among the states within 0.1 eV of the edge, that vertical distance falls to zero. The other spin's edge lies about 0.43 eV lower.", "HSE06 puts a band edge in another valley, so the masses may differ from these.", "The gap of these bands, 0.96 eV, is well under HSE06's, 2.21, so their edges may be other states than the real ones, or have other shapes.", "The remaining notes are on the crystal's structure and ground state.", "The ground state's moments on plutonium are the spins alone, without the orbital moments that spin–orbit coupling brings. The real moments on plutonium, and their order, may be quite different, or they may vanish.", "The magnetic order is undecided, since the lowest states are too close to rank with confidence.", "A distortion to a lower symmetry strains the crystal by up to 1.2% and shifts atoms by up to 0.06 Å, which is averaged out in the structure that is given."], "on_the_method": {"known_error": "We have no test on magnets or on bands as narrow as its electrons' and holes', whose masses depend strongly on the functional, and whose real carriers often hop as small polarons."}}, "run_times": {"this_property": ["r²SCAN+rVV10 single point with band energies, 6 runs (18 atoms, 75 k-points, spin-polarised): from 90 s (bands at 206 k-points) to 9.9 min (bands at 320 k-points) on 16 vCPUs, summing to 24 min.", "BoltzTraP2, band interpolation and Boltzmann transport (18 atoms, 17 bands, 329 irreducible k-points): 6 s on 4 vCPUs (AMD EPYC).", "Together these used 6.4 vCPU-hours."]}}